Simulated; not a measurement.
{"formula": "Ba4RhAu", "space_group": "C2/c", "property": "relaxed structure and formation energy", "method": {"name": "r²SCAN+rVV10", "program": "dft", "known_error": "On layered crystals in our tests, it missed measured formation enthalpies by 0.08 eV per atom and volumes by 1.9% on average. Its competing phases and elements may have used any of our builds. Put on one zero, their energies agreed within 0.13 meV per atom in nine of ten, but about one magnetic run in fifty ended in another state."}, "notes": ["DFT took every step of the relaxation. No distortion of lower symmetry was looked for, except any that an order of spins or orbitals brings, so the crystal may be unstable against one.", "The values with spin–orbit coupling rest on a further run, with no atom moved and the spins started along c. All the others leave it out.", "The hull is built from a list of measured and predicted phases of these elements, in the same method. Most of those were relaxed by a learned potential and then loosely by DFT, which in a few left the potential's cell as it was.", "In our tests the cohesive energies of 22 transition metals missed by 0.4 eV per atom on average, and a compound carries its elements' errors in proportion.", "The states at the Fermi level are averaged over about 0.1 eV.", "A label such as Ba1 counts that element's sites, in the structure's order.", "The formation energy is relative to bcc Ba, fcc Rh and fcc Au."], "caution": "Some of these results are doubtful; see the notes after them.", "values": {"formation_energy_eV_per_atom": -0.356, "energy_above_hull_meV_per_atom": 32, "cohesive_energy_eV_per_atom": 3.45, "band_gap_eV": 0.0, "states_at_fermi_level_per_eV_per_atom": 0.55, "unenhanced_sommerfeld_coefficient_mJ_per_K2_per_mol_of_atoms": 1.3, "density_g_per_cm3": 5.39, "volume_Å3_per_atom": 43.59, "magnetic_order": "ferromagnetic", "kind_of_order_is_decided_in_this_method": false, "net_moment_μB_per_formula_unit": 0.37, "formation_energy_with_spin_orbit_eV_per_atom": -0.349, "band_gap_with_spin_orbit_eV": 0.0, "states_at_fermi_level_with_spin_orbit_per_eV_per_atom": 0.54, "dimensions_of_bonding": 2, "is_polar": false, "nearest_neighbours_Å": {"Ba–Rh": 2.85, "Ba–Au": 3.21}, "neighbours": {"Ba1": "1 Rh at 2.85 Å and 1 Au at 3.21 Å (Rh–Ba–Au 100°)", "Ba2": "2 Rh at 3.09 and 3.28 Å and 2 Au at 3.27 and 3.29 Å", "Rh": "6 Ba (2 at 2.85, 2 at 3.09 and 2 at 3.28 Å) [octahedron, uneven bonds, angles 81 to 98°]", "Au": "6 Ba (2 at 3.21, 2 at 3.27 and 2 at 3.29 Å) [octahedron, angles 82 to 102°]"}, "lowest_mixture_of_other_formulas": [{"formula": "Ba5RhAu2", "space_group": "Pbam", "share_of_atoms": 0.667, "formation_energy_eV_per_atom": -0.487, "structure_is_by_analogy": true}, {"formula": "Ba3Rh", "space_group": "C2/m", "share_of_atoms": 0.333, "formation_energy_eV_per_atom": -0.191, "structure_is_by_analogy": true}], "energy_above_that_mixture_meV_per_atom": 32, "lower_form_from_a_second_start": {"space_group": "C2/c", "cell": {"a": 10.349, "b": 15.567, "c": 7.661, "beta": 131.29}, "sites": [["Ba", "8f", 0.1917, 0.2294, 0.2013], ["Ba", "8f", 0.241, 0.0226, 0.7377], ["Rh", "4e", 0, 0.116, 0.25], ["Au", "4e", 0, 0.6249, 0.25]]}}, "structure": {"cell": {"a": 9.299, "b": 17.779, "c": 7.798, "beta": 125.77}, "sites": [["Ba", "8f", 0.2284, 0.1857, 0.2431], ["Ba", "8f", 0.2347, 0.0532, 0.7327], ["Rh", "4e", 0, 0.0806, 0.25], ["Au", "4e", 0, 0.5725, 0.25]], "relaxed_in": "r²SCAN+rVV10", "before_relaxation": {"source": "a calculated one from the Alexandria database", "space_group": "C2/c", "cell": {"a": 9.473, "b": 18.035, "c": 7.955, "beta": 125.73}, "sites": [["Ba", "8f", 0.2295, 0.1856, 0.2443], ["Ba", "8f", 0.234, 0.0534, 0.7332], ["Rh", "4e", 0, 0.0758, 0.25], ["Au", "4e", 0, 0.5727, 0.25]]}}, "notes_on_the_results": {"notes": ["A second start reached a lower form with another magnetic state, so the kind of order isn't decided.", "The strongest bonds, judged by their lengths, form layers, and the shortest contact between those is Ba–Ba at 4.42 Å.", "Started from a learned potential's guess instead, DFT relaxes the crystal into another form, with space group C2/c and 38.64 Å³ per atom, which is 17 meV per atom lower. That form has no moments.", "Neighbours in that form: Ba1 has 1 Rh at 2.86 Å, 2 Au at 3.38 and 3.46 Å and 6 Ba at 3.90 to 4.04 Å [1 more Rh at 3.99 Å]. Ba2 has 2 Rh at 3.16 and 3.35 Å, 2 Au at 3.35 and 3.48 Å and 5 Ba at 3.83 to 3.94 Å. Rh has 6 Ba (2 at 2.86, 2 at 3.16 and 2 at 3.35 Å). Au has 8 Ba at 3.35 to 3.48 Å [distorted cube].", "The other values and the later notes are of the crystal, and not of that form.", "Another structure of this formula, one from Alexandria in space group P2_1/c, lies 17 meV per atom below the crystal. That structure has a formation energy of −0.373 eV per atom and 43.6 Å³ per atom, and is listed with 12 atoms in its primitive cell. On its own mesh of k-points, that structure's gap is zero in r²SCAN+rVV10.", "The magnetic order is undecided, since no order with opposed spins was tried. DFT often gives a metal weak moments that the real one lacks, so this one's may not be real.", "The Ba–Ba contact of 4.42 Å isn't counted as a bond, but is at most 5% longer than the bonds in Ba metal, so the crystal's bonding may well be three-dimensional after all."]}, "run_times": {"relaxation_and_ground_state": ["The learned potential PET-MAD, first guess at the structure, which DFT may not use (12 atoms): 13 s on 4 vCPUs (Intel Xeon).", "r²SCAN+rVV10 single point, 2 runs (12 atoms, spin-polarised): 24 s (3×3×3 k-mesh) and 42 s (16 k-points) on 4 vCPUs (AMD EPYC).", "r²SCAN+rVV10 single point, 7 runs (12 atoms): from 6 s (60 k-points, light settings) to 27 s (75 k-points, spin-polarised, light settings) on 16 vCPUs, summing to 1.7 min.", "r²SCAN+rVV10 relaxation, 6 runs (12 atoms): from 16 s (72 k-points, 6 steps) to 2.0 min (189 k-points, spin-polarised, 4 steps) on 16 vCPUs, summing to 4.6 min.", "r²SCAN+rVV10 single point with band energies (12 atoms, 189 k-points, bands at 153 k-points, spin-polarised): 65 s on 16 vCPUs (AMD EPYC).", "r²SCAN+rVV10 single point with density of states (12 atoms, 40 k-points, 320-point k-mesh for the density of states, spin-polarised): 31 s on 16 vCPUs (AMD EPYC).", "r²SCAN+rVV10+SOC single point with density of states (12 atoms, 40 k-points, 320-point k-mesh for the density of states): 1.8 min on 16 vCPUs (AMD EPYC).", "Together these used 2.7 vCPU-hours."]}}